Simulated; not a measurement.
{"formula": "RbK2NpO5", "space_group": "Immm", "property": "refractive index and optical absorption", "method": {"name": "r²SCAN by independent particles, moved to HSE06's gap, without excitons, local fields, phonons or spin–orbit coupling", "program": "dft", "known_error": "In our tests on 54 crystals with direct gaps over 1.2 eV, it missed the refractive index measured below the gap by 3% on average, while Abbe numbers were about a quarter too high, and absorption near the edge was often only half the measured."}, "notes": ["The onsets share the error of HSE06's gap. In our three tests on gaps that end in an empty f level, HSE06 without spin–orbit coupling lay 0 to 1.1 eV above the measured optical gap.", "Coordinates of k are in the reciprocal axes of the conventional cell.", "The remaining notes are on the crystal's structure and ground state.", "Where empty 5f levels set the gap, that in r²SCAN can be far narrower than a hybrid functional's, and we haven't tested it against measurement.", "With spin–orbit coupling a gap in r²SCAN is usually too narrow, so it needn't be nearer the real one than the gap without."], "caution": "Some of these results are doubtful; see the notes after them.", "structure": {"cell": {"a": 4.338, "b": 6.308, "c": 12.246}, "sites": [["Rb", "2a", 0, 0, 0], ["K", "4j", 0.5, 0, 0.2751], ["Np", "2c", 0.5, 0.5, 0], ["O", "2d", 0.5, 0, 0.5], ["O", "8l", 0, 0.2153, 0.3862]], "relaxed_in": "r²SCAN", "starting_structure": "a calculated one from the Alexandria database"}, "values": {"refractive_index_at_long_wavelengths": 1.84, "electronic_permittivity": 3.37, "refractive_index_at_589_nm": 1.89, "refractive_index_at_589_nm_by_polarisation": {"along a": 1.88, "along b": 1.88, "along c": 1.9}, "birefringence_at_long_wavelengths": 0.037, "birefringence_at_589_nm": 0.019, "abbe_number": 20, "onset_of_direct_absorption_at_1_per_μm_eV": 4.19, "onset_above_band_gap_eV": 1.04, "onset_of_direct_absorption_at_10_per_μm_eV": 4.23, "direct_absorption_at_589_nm_per_μm": 0, "efficiency_of_an_ideal_solar_cell_0.5_μm_thick_by_direct_absorption_percent": 0.4}, "ground_state": {"method": "r²SCAN", "program": "dft", "energy_above_hull_meV_per_atom": 0, "magnetic_order": "none"}, "notes_on_the_results": {"notes": ["Every transition is moved up by 1.81 eV, which makes the least direct gap 3.19 eV, as in HSE06. The band gap in HSE06 is 3.16 eV, and without phonons nothing is absorbed between the two.", "The transition across r²SCAN's least direct gap, at a point near k = (0, 0.61, 0), is forbidden or nearly so: its Kane energy 2|p|²/m is under 0.01 eV. No transition at that point up to 3.0 eV higher has a mean Kane energy of 1 eV.", "Direct absorption that is under 1 per μm, but can still matter in a thick piece, begins at the least direct gap of 3.19 eV.", "The polarisations' onsets lie close together: their spread, from where one reaches 1 per μm to where all do, is 0.05 eV.", "Up to 10 eV, the mean ε₂, smoothed by 0.1 eV, has 5 peaks, of which the lowest in energy and the most prominent are 4.4 at 4.3 eV, 3.3 at 6.3 eV, 6.3 at 8.3 eV and 5.3 at 9.7 eV.", "Sunlight (AM1.5G) offers 1.2 mA/cm² above the band gap of 3.16 eV, of which a film 500 nm thick on a mirror, with no reflection at its front, absorbs 0.1. With only the radiative loss of a perfect absorber with that gap, a film's efficiency would be 0.4%. That is as uncertain as the absorption near the edge.", "The shift exceeds the gap that it corrects, so the strength of the absorption near the edge is uncertain. With an empty 5f shell, the real absorption can begin far under HSE06's gap. UO₃'s begins about 1 eV under it (Wei et al., Chem. Sci. 16, 6744, 2025), and uranyl salts absorb from 2.5 eV (Skrodzki et al., Sci. Rep. 8, 11629, 2018), though our HSE06 gives UO₂F₂ a gap of 5.0 eV. If p, d or f levels of Np form a band edge, spin–orbit coupling mixes them, which can brighten a weak or forbidden transition, though not one that parity forbids. r²SCAN misplaces the f levels of Np, so the transitions from or to them are unreliable.", "Spin–orbit coupling, which is left out, narrows the least direct gap by 0.42 eV, and may move the onsets by as much. A solar cell's efficiency could be far from this one."]}, "run_times": {"this_property": ["HSE06 single point with band energies (9 atoms, 135 k-points, bands at 8 k-points): 3.0 min on 16 vCPUs (Intel Xeon).", "r²SCAN single point with independent-particle optics, 2 runs (9 atoms, 120 k-points): 17 s (1 k-point for the optics, 25 empty bands) and 4.8 min (46 empty bands, k·p interpolation between the k-points) on 4 vCPUs (Intel Xeon).", "Together these used 69 vCPU-minutes."]}}